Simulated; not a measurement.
{"formula": "Ga7AlAs8", "space_group": "F-43m", "property": "a dopant's or impurity's charge states, levels and formation energy", "of": {"defect": "Y on Ga's site", "site": ["Ga", "24g", 0.0002, 0.25, 0.25]}, "series": ["Guests on Ga's site in Ga7AlAs8 (F-43m)", "Y on Ga's site in different crystals"], "results": {"r²SCAN": {"method": {"name": "r²SCAN supercell at one k-point, searched from several starting structures in PBEsol, corrected for its size, and set against HSE06's band edges, with the energies of the states that are stable or nearly so from a larger supercell of 128 atoms at four k-points", "program": "VASP 6.6.1 for the supercells and the alignment of the band edges, and our DFT code for the host's permittivities, gap in HSE06 and competing phases, with our own scripts for the search, the relaxations and the size correction", "known_error": "As it's run here, against 16 measured levels of s and p elements on a site (12 in Si or Ge), this method was 0.09 eV off on average, or 7% of the gap (34% at worst), where guessing mid-gap is 31% off. That passed our mark. It gave no value for 2 more. The tests of the method as it's run here weren't blind: the calculation, and our rules for which values count, were refined after results on those cases had been seen, though nothing was fitted to them. Formation energies were checked only for 8 interstitial 3d metals in Si, and were 0.43 eV (16%) from measured ones on average, and mostly too low.", "formation_energies": "They are VASP's, all lowered by 0.01 eV, which is our DFT code's difference from it on single points at a charge of 0, each with its own elements. That is because VASP's PAW files here are lighter."}, "values": {"host_band_gap_in_HSE06_eV": 1.48, "stable_charges": [0], "transition_levels": [], "formation_energy_with_fermi_level_at_valence_band_top_eV": {"0": 2.33}, "formation_energy_with_fermi_level_in_mid_gap_eV": 2.33, "growth_for_these_energies": {"favours_the_defect": "most", "chemical_potentials_from_elements_at_0_K_eV": {"Y": -2.73, "Ga": 0.0}, "in_equilibrium_with": ["solid GaAs from the Materials Project", "solid YAs from the Materials Project"]}}, "bader_charges": {"method": "Bader's partition of r²SCAN's density in our DFT code, on VASP's structures and spins, in units of e. They are usually much smaller than formal charges.", "by_the_cell's_charge": {"0": {"guest": 1.8, "atom_that_it_replaces": 0.77, "nearest_neighbours": [{"element": "As", "count": 4, "mean_charge": -1.22, "in_the_perfect_crystal": -0.94}]}}}, "second_code": {"method": "Our DFT code repeated the stable states in r²SCAN as single points on VASP's structures and spins, with its own PAW files and its own energies of the elements. It then searched each for a lower electronic state, with the spin free and the atoms held. The structures, the band edges, any change in a larger supercell and any hydrogen-like estimate are taken from the first calculation, so those aren't checked.", "formation_energy_from_the_elements_in_mid_gap": {"VASP_eV": -0.4, "dft_eV": -0.41, "difference_as_percent": -2.8}, "search_by_charge": {"0": "It found no state more than 0.05 eV lower."}}}, "HSE06": {"method": {"name": "HSE06 supercell at one k-point, with the atoms relaxed from where r²SCAN left them after a search in PBEsol, and corrected for its size, with r²SCAN's changes of energy in a larger supercell of 128 atoms at four k-points", "program": "Our DFT code, after the semilocal runs in VASP 6.6.1, with our own scripts for the search, the relaxations and the size correction", "known_error": "As it's run here, against 18 measured levels of s and p elements on a site (13 in Si or Ge), this method was 0.08 eV off on average, or 9% of the gap (36% at worst), and mostly too high, where guessing mid-gap is 32% off. That passed our mark. The tests of the method as it's run here weren't blind: the calculation, and our rules for which values count, were refined after results on those cases had been seen, though nothing was fitted to them."}, "values": {"host_band_gap_eV": 1.48, "stable_charges": [0], "transition_levels": []}}, "DD-RSH-CAM": {"method": {"name": "DD-RSH-CAM supercell at one k-point, with the atoms relaxed from where r²SCAN left them after a search in PBEsol, and corrected for its size, with r²SCAN's changes of energy in a larger supercell of 128 atoms at four k-points", "program": "Our DFT code, after the semilocal runs in VASP 6.6.1, with our own scripts for the search, the relaxations and the size correction", "known_error": "As it's run here, against 16 measured levels of s and p elements on a site (13 in Si or Ge), this method was 0.10 eV off on average, or 10% of the gap (42% at worst), and mostly too high, where guessing mid-gap is 31% off. That passed our mark. It gave no value for 2 more. The tests of the method as it's run here weren't blind: the calculation, and our rules for which values count, were refined after results on those cases had been seen, though nothing was fitted to them."}, "values": {"host_band_gap_eV": 1.71, "stable_charges": [0], "transition_levels": []}}}, "agreement": "The functionals r²SCAN, HSE06 and DD-RSH-CAM agree that this defect stays neutral, with no donor or acceptor level. These results aren't independent: the hybrids start from r²SCAN's structures and spins, or from each other's, and try no other charge, and r²SCAN takes HSE06's band edges.", "formation_energy_from_the_elements_in_mid_gap": {"about": "The guest comes from its element at 0 K, and any atom that it replaces returns to its own, so no compound limits their chemical potentials. The Fermi level is in the middle of HSE06's gap, and each method has its own lowest charge there. The elements have r²SCAN's structures and magnetic orders in each method, but for weak moments and moves worth under 0.05 eV, and any change that r²SCAN found in a larger supercell is added in each. Unless it's noted otherwise, the r²SCAN and rev-vdW-DF2 values are VASP's, shifted by our DFT code's difference from it on single points in r²SCAN. The HSE06 value comes from the same code and supercells as its levels, with no dispersion forces. The rev-vdW-DF2 value comes from single points in VASP on r²SCAN's structures and spins, at each charge within 0.5 eV of the lowest in r²SCAN. HSE06's and rev-vdW-DF2's formation energies haven't been checked against measurements. HSE06's value rests on elemental Y, and a hybrid is poorly suited to a metal with partly filled d bands.", "r²SCAN": {"program": "VASP, shifted towards our DFT code", "charge": 0, "energy_eV": -0.41}, "HSE06": {"program": "our DFT code", "charge": 0, "energy_eV": -0.3, "by_charge_with_fermi_level_at_valence_band_top_eV": {"0": -0.3}}, "rev-vdW-DF2": {"program": "VASP, shifted towards our DFT code", "charge": 0, "energy_eV": -0.1}, "agreement": {"on_the_sign": "too near zero to tell", "spread_eV": 0.31, "spread_as_percent_of_the_mean_size": 115}}, "explaining_quantities": {"about": "These are for the first supercell, and the charges that came out stable, except those whose energy is only an estimate. Each functional relaxes from the last one's structure, and stops once it's predicted to gain under 8 meV more (16 in r²SCAN, after its first step), so distances may be a few hundredths of an Å off its own minimum, or still the last one's. One k-point can split bonds that should be equal, by as much as 6% for a soft centre in a narrow gap, and so a splitting of that size doesn't show a real distortion. A guest's move off its site may be false too. Orbitals are Kohn–Sham ones at the supercell's one k-point, which misses the band edges, and count from that functional's own valence-band top with no correction for the cell's charge, so they aren't transition levels. The nearest atoms needn't all be bonded.", "host_band_edges_on_r²SCAN's_structure_with_the_mean_potentials_aligned": {"r²SCAN": {"valence_band_top_eV": 0.0, "conduction_band_bottom_eV": 1.06}, "HSE06": {"valence_band_top_eV": -0.17, "conduction_band_bottom_eV": 1.31}}, "host_static_permittivity_in_r²SCAN_principal_values": [13.1, 13.1, 13.1], "r²SCAN": {"moments_and_shares": "within VASP's atomic spheres", "nearest_atoms_of_the_replaced_atom_Å": {"As": [2.45, 2.46, 2.46, 2.46]}, "by_charge": {"0": {"nearest_atoms_Å": {"As": [2.71, 2.71, 2.71, 2.75]}, "guest_off_its_site_Å": 0.14, "largest_move_of_a_host_atom_Å": 0.31, "the_cell's_moment_μB": 0, "highest_filled_orbital": {"eV": -0.23, "percent_on_the_guest": 5}, "lowest_empty_orbital": {"eV": 1.59, "percent_on_the_guest": 1}}}}, "HSE06": {"moments_and_shares": "Hirshfeld's and Voronoi's, in our DFT code", "nearest_atoms_of_the_replaced_atom_Å": {"As": [2.45, 2.46, 2.46, 2.46]}, "by_charge": {"0": {"nearest_atoms_Å": {"As": [2.68, 2.69, 2.69, 2.72]}, "guest_off_its_site_Å": 0.13, "largest_move_of_a_host_atom_Å": 0.29, "the_cell's_moment_μB": 0, "highest_filled_orbital": {"eV": -0.27, "percent_on_the_guest": 2}, "lowest_empty_orbital": {"eV": 2.0, "percent_on_the_guest": 1}}}}, "DD-RSH-CAM": {"moments_and_shares": "Hirshfeld's and Voronoi's, in our DFT code", "nearest_atoms_of_the_replaced_atom_Å": {"As": [2.46, 2.46, 2.46, 2.46]}, "by_charge": {"0": {"nearest_atoms_Å": {"As": [2.69, 2.69, 2.69, 2.73]}, "guest_off_its_site_Å": 0.13, "largest_move_of_a_host_atom_Å": 0.3, "the_cell's_moment_μB": 0, "highest_filled_orbital": {"eV": -0.26, "percent_on_the_guest": 3}, "lowest_empty_orbital": {"eV": 2.11, "percent_on_the_guest": 2}}}}}, "structure": {"host": {"relaxed_in": "r²SCAN", "relaxed_by": "our DFT code", "cell": {"a": 11.34}, "sites": [["Ga", "4a", 0, 0, 0], ["Ga", "24g", 0.0002, 0.25, 0.25], ["Al", "4b", 0.5, 0.5, 0.5], ["As", "16e", 0.3751, 0.3751, 0.3751], ["As", "16e", 0.875, 0.875, 0.875]], "starting_structure": "an ordered model of a disordered alloy, made by putting other elements into a structure from the Materials Project or the Crystallography Open Database and relaxing it with the learned potential PET-OMat"}, "defect_in_r²SCAN": {"supercell_vectors_Å": [[0.0, 11.34, 0.0], [-11.34, 0.0, 0.0], [0.0, 0.0, 11.34]], "the_16_nearest_atoms_from_the_guest_by_charge_Å": {"0": [["As", 1.66, -1.51, 1.51], ["As", -1.51, 1.69, 1.48], ["As", -1.52, -1.48, -1.68], ["As", 1.57, 1.6, -1.59], ["Al", 0.08, -2.8, 2.81], ["Ga", -2.83, 0.11, 2.8], ["Ga", -2.83, -2.8, -0.1], ["Ga", 2.95, -2.8, -0.09], ["Ga", 2.95, 0.09, 2.8], ["Ga", 0.05, -2.8, -2.98], ["Ga", 0.06, 2.98, 2.8], ["Ga", -2.83, 0.09, -2.98], ["Ga", -2.83, 2.99, -0.08], ["Ga", 2.92, 0.1, -2.95], ["Ga", 2.92, 2.95, -0.09], ["Al", 0.07, 2.94, -2.94]]}}}, "notes": {"on all the methods": ["Charges from +2 to −2 were calculated, in a supercell of 64 atoms whose images lie 11.3 Å apart. There, at one mean-value k-point, away from Γ, VASP relaxed 39 defect structures with PBEsol, and then, with r²SCAN, the best at each charge that the defect held. A relaxation stops, often at its first step in the second functional, once it is predicted to gain under 4 meV more in the first or 8 meV in the second (16 after its first step), and that gain is counted. One that runs out of steps may have up to 50 meV left. The size correction (after Kumagai and Oba) uses a static permittivity of 13.1. Of the structures in PBEsol, 4 began from random distortions on the reported site, at a charge of 0. Where PBEsol left other forms near the best there, the lowest few were relaxed in r²SCAN too. That stage found no clearly lower state that is counted. Each of two sites of Ga had its own search through the charges. The numbers here are for the site Ga2, on which the defect costs least in r²SCAN, to within 0.1 eV, in mid-gap.", "The levels on the other site are only for information, and are from r²SCAN's energies in the first supercell, counted from HSE06's valence-band top. On Ga1 it costs 0.06 eV more in mid-gap, and has no level in the gap.", "An electron that might trap itself beside it wasn't sought.", "Only the nearest neighbours are listed, so longer bonds may be left out.", "An element's sites are numbered in the order in which the structure lists them.", "Every value leaves out spin–orbit coupling, which in r²SCAN narrows the host's gap by 0.10 eV (10%).", "The host was relaxed with its symmetry kept. On a coarser k-mesh that both codes took, VASP's gap with the supercell's PAW files differs from our DFT code's in HSE06 by −0.015 eV (−1.0%), and in DD-RSH-CAM by −0.066 eV (−3.8%). The conduction-band bottom is set by our DFT code's gap, so depths below it from VASP's cells would change by as much against VASP's own.", "DD-RSH-CAM's share of exact exchange comes from the electronic permittivity in r²SCAN, and wasn't made self-consistent. Fitted to the screening in the random-phase approximation on r²SCAN's bands, its inverse range is 1.20 Å⁻¹.", "The search can still miss a lower structure. In 91 settled defects of a random sample, twelve further random starting structures at each charge that they held lowered the least energy at some Fermi level by over 0.1 eV in 11, in r²SCAN's first supercell. The median of those falls was 0.4 eV (17% of the gap), and the largest 1.9 eV. Counting unstable charges too, 27 of 424 states fell by over 0.1 eV. This record's values include no such further random structures.", "To scale any error here, 0.1 eV is 6.7% of this crystal's gap in HSE06. The tests and other runs of ours that the methods' notes cite mostly used earlier builds of the programs."], "on r²SCAN": ["Aligned by the mean electrostatic potential, HSE06's valence-band top lies 0.17 eV below r²SCAN's, and its conduction-band bottom 0.25 eV above r²SCAN's, whose gap is 1.06 eV with the supercell's settings. Unless it is said below, a deep level stays put while those edges move, so its depth changes by that edge's shift.", "With r²SCAN, VASP also relaxed the states that are stable or nearly so in a larger supercell, of 128 atoms whose images lie 16.0 Å apart, and corrected them likewise. That changed their energies by +0.04 eV at 0. In that cell they and the perfect crystal were last relaxed with four k-points in place of one, which by itself changed their energies by up to 0.02 eV. The results include those changes, while the structures are the first cell's. Any other charge takes the change of the nearest one that was repeated. Counting from the valence-band top, the first cell alone gave no level in the gap.", "The defect is neutral at every Fermi level, with no level in the gap.", "At a charge of 0, it has 4 As at 2.71 to 2.75 Å, where Ga had 4 As at 2.46 Å.", "These energies put the crystal 2 meV per atom above its competing phases of other formulas, which is within the functional's error, so it is taken as level with them, which narrows the chemical potentials' range or fixes them.", "The chemical potentials rest on energies at 0 K in r²SCAN, by our DFT code, of the elements, the host and any competing phases, each relaxed within its symmetry and searched for lower magnetic states in small cells. Those phases were picked from lists of known and predicted crystals by earlier calculations and learned potentials' estimates, so one may have been missed. Unmeasured cells that seem to be only the host with a little of the guest weren't counted.", "The formation energy depends only on the difference between the two chemical potentials, and other pairs may give the same."], "on HSE06": ["Our DFT code then relaxed the perfect cell and one of the defect's structures in HSE06, on the same lattice. The perfect cell's atoms hardly moved. The valence-band top and the gap of 1.48 eV are HSE06's by our DFT code for the crystal's own cell, whose atoms were relaxed likewise, but on a k-mesh and with its symmetry kept. That hardly changed the gap.", "At each structure's end our DFT code searched for a lower electronic state, with the net spin free. The atoms were held in that search, so it can miss a state that is lower only once they have moved. For the states that count it found none more than 0.03 eV lower.", "With r²SCAN, VASP also relaxed the states that are stable or nearly so in a larger supercell, of 128 atoms whose images lie 16.0 Å apart, and corrected them likewise. That changed their energies by +0.04 eV at 0. In that cell they and the perfect crystal were last relaxed with four k-points in place of one, which by itself changed their energies by up to 0.02 eV. HSE06 wasn't run in that cell, and its energies at those charges are given the same changes. Any other charge takes the change of the nearest one that was repeated.", "The defect is neutral at every Fermi level, with no level found in the gap. No positive state was found to be stable in the gap. No negative state was found to be stable in the gap.", "Counting from the valence-band top, the study from r²SCAN's energies, in the same gap, has no level in the gap.", "At a charge of 0, it has 4 As at 2.68 to 2.72 Å, where Ga had 4 As at 2.46 Å.", "The defect's own relaxation in HSE06 gained 0.00 eV at 0."], "on DD-RSH-CAM": ["Our DFT code then relaxed the perfect cell and one of the defect's structures in DD-RSH-CAM, on the same lattice. The perfect cell's atoms moved by up to 0.01 Å, which gained 0.00 eV, and the defect's structures were given the same moves beforehand. The valence-band top and the gap of 1.71 eV are DD-RSH-CAM's by our DFT code for the crystal's own cell, whose atoms were relaxed likewise, but on a k-mesh and with its symmetry kept. That hardly changed the gap. DD-RSH-CAM's share of exact exchange falls from 100% at short range to 9% at long range, which is the inverse of the crystal's electronic permittivity, and is half way between at 0.4 Å.", "At each structure's end our DFT code searched for a lower electronic state, with the net spin free. The atoms were held in that search, so it can miss a state that is lower only once they have moved. For the states that count it found none more than 0.03 eV lower.", "With r²SCAN, VASP also relaxed the states that are stable or nearly so in a larger supercell, of 128 atoms whose images lie 16.0 Å apart, and corrected them likewise. That changed their energies by +0.04 eV at 0. In that cell they and the perfect crystal were last relaxed with four k-points in place of one, which by itself changed their energies by up to 0.02 eV. DD-RSH-CAM wasn't run in that cell, and its energies at those charges are given the same changes. Any other charge takes the change of the nearest one that was repeated.", "The defect is neutral at every Fermi level, with no level found in the gap. No positive state was found to be stable in the gap. No negative state was found to be stable in the gap.", "Counting from the valence-band top, the study from r²SCAN's energies, in HSE06's gap of 1.5 eV, has no level in the gap.", "At a charge of 0, it has 4 As at 2.69 to 2.73 Å, where Ga had 4 As at 2.46 Å.", "The defect's own relaxation in DD-RSH-CAM gained 0.01 eV at 0."]}, "run_times": ["HSE06 single point, with a search for lower states, in our DFT code (64 atoms): 180 s on 8 vCPUs (AMD EPYC).", "HSE06 relaxation, with a search for lower states, in our DFT code, 2 runs (64 atoms): 117 to 451 s each on 8 vCPUs (AMD EPYC, Intel Xeon).", "HSE06 band edges of the host in our DFT code, 2 runs (16 atoms): 17 to 40 s each on 16 vCPUs (AMD EPYC, Intel Xeon).", "HSE06 relaxation of the host's own cell in our DFT code (16 atoms): 37 s on 16 vCPUs (Intel Xeon).", "DD-RSH-CAM single point, with a search for lower states, in our DFT code (64 atoms): 259 s on 8 vCPUs (AMD EPYC).", "DD-RSH-CAM relaxation, with a search for lower states, in our DFT code, 2 runs (64 atoms): 169 to 447 s each on 8 vCPUs (AMD EPYC).", "DD-RSH-CAM band edges of the host in our DFT code (16 atoms): 20 s on 16 vCPUs (AMD EPYC).", "DD-RSH-CAM relaxation of the host's own cell in our DFT code (16 atoms): 61 s on 8 vCPUs (AMD EPYC).", "DD-RSH-CAM band edges of the host in our DFT code (16 atoms): 48 s on 8 vCPUs (AMD EPYC).", "HSE06 single point of a reference in our DFT code, 2 runs (2 to 4 atoms): 20 to 23 s each on 8 vCPUs (AMD EPYC).", "r²SCAN single point, with a search for lower states, in our DFT code, 2 runs (64 atoms): 52 to 69 s each on 8 vCPUs (AMD EPYC, Intel Xeon).", "r²SCAN single point of a reference in our DFT code, 2 runs (2 to 4 atoms): 4 to 26 s each on 8 vCPUs (AMD EPYC, Intel Xeon)."]}